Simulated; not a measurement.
{"formula": "W2OF8", "space_group": "P1", "property": "dielectric response", "method": {"name": "r²SCAN+U+rVV10 (U = 3 eV on W) finite displacements for the vibrations and the Born charges, by forces and Berry phases, and HSE06 perturbation theory for the electronic permittivity, at 0 K, in its magnetic order", "program": "dft", "known_error": "In our tests of this method on magnetic insulators in which HSE06 gave a value, most of them with a U, the electronic permittivity was typically 5% from the measured one (12 crystals, whose mean errors reached 10%), and the static one typically 7% (15, many measured at room temperature, whose mean errors reached 21%), but no tested crystal was made of layers or chains or had a moment on a 4d or 5d metal."}, "notes": ["Perturbation theory here doesn't take r²SCAN with spin, so the electronic permittivity is HSE06's, on the same structure.", "The indices and the reflectance, at normal incidence, hold well below the gap and above the vibrations, and the polarisability is by Clausius and Mossotti's relation. A single permittivity is a mean over directions, and the single index and the reflectance follow from the mean electronic permittivity. The principal indices are listed lowest first, and the birefringence is their spread.", "Tensors have x along a and y in the plane of a and b, and a Born tensor is that of the atom at its site's listed position, with a row for each direction of the field. An element's sites are numbered in the structure's order.", "The listed frequencies are harmonic, at Γ and transverse, with each degenerate set given once. Stability away from Γ wasn't calculated.", "The static permittivity is for a cell that keeps its shape, so it leaves out any part from a piezoelectric strain.", "The values leave out spin–orbit coupling.", "The remaining notes are on the crystal's structure and ground state.", "The magnetic orders were compared without spin–orbit coupling, which is strong on W, and can change which is lowest.", "r²SCAN+U+rVV10 can choose the wrong magnetic order, or give one to a crystal that really has none.", "A U can give moments to a compound with one d electron that really has none, as it does the metal SrVO₃, and VO₂, whose ions really pair.", "With a U, an order of the d orbitals can distort a crystal far more than it really does."], "caution": "The crystal's structure or ground state is in some doubt; see the notes after the results.", "values": {"static_permittivity": 6.64, "electronic_permittivity": 3.03, "ionic_permittivity": 3.61, "refractive_index": 1.74, "principal_refractive_indices": [1.549, 1.56, 2.061], "birefringence": 0.512, "reflectance_below_the_gap": 0.073, "electronic_polarisability_Å3_per_formula_unit": 14.0, "static_permittivity_tensor": [[4.42, 0.13, 1.4], [0.13, 4.68, -0.14], [1.4, -0.14, 10.8]], "electronic_permittivity_tensor": [[2.71, 0.19, 0.63], [0.19, 2.53, 0.43], [0.63, 0.43, 3.84]], "born_charges_e": [{"site": "W1", "mean": 4.94, "tensor": [[4.73, -0.17, 0.14], [-0.3, 4.34, -0.12], [0.09, -0.02, 5.74]]}, {"site": "W2", "mean": 4.91, "tensor": [[4.7, -0.29, 0.1], [-0.3, 4.36, -0.1], [0.18, -0.13, 5.65]]}, {"site": "O", "mean": -1.53, "tensor": [[-1.13, -0.43, -0.84], [-0.27, -0.96, -0.66], [-1.0, -0.9, -2.51]]}, {"site": "F1", "mean": -1.36, "tensor": [[-0.63, -0.08, -0.46], [-0.17, -0.81, 0.03], [-0.13, 0.56, -2.65]]}, {"site": "F2", "mean": -0.88, "tensor": [[-0.77, -0.58, 0.45], [-0.43, -1.51, 0.65], [0.1, 0.08, -0.38]]}, {"site": "F3", "mean": -0.92, "tensor": [[-1.12, 0.41, 0.26], [0.63, -0.83, -0.22], [0.66, -0.32, -0.82]]}, {"site": "F4", "mean": -0.95, "tensor": [[-1.56, 0.68, 0.08], [0.44, -0.72, 0], [-0.15, 0.19, -0.57]]}, {"site": "F5", "mean": -0.99, "tensor": [[-1.54, 0.65, 0.03], [0.47, -0.77, -0.05], [-0.2, 0.12, -0.66]]}, {"site": "F6", "mean": -0.95, "tensor": [[-1.2, 0.44, 0.23], [0.6, -0.85, -0.24], [0.48, -0.32, -0.81]]}, {"site": "F7", "mean": -0.89, "tensor": [[-0.86, -0.56, 0.45], [-0.51, -1.46, 0.66], [0.03, 0.12, -0.36]]}, {"site": "F8", "mean": -1.35, "tensor": [[-0.62, -0.07, -0.45], [-0.16, -0.8, 0.06], [-0.07, 0.61, -2.63]]}], "infrared_active_frequencies_cm-1": [77, 101, 108, 118, 126, 136, 141, 156, 169, 180, 185, 197, 203, 234, 274, 290, 301, 308, 311, 389, 390, 421, 436, 629, 653, 674, 678, 690, 724, 900], "permittivity_that_each_adds": [0.03, 0.1, 0.19, 0.2, 0.04, 0.12, 0.05, 0.02, 1.16, 0.17, 0.01, 0.08, 0.01, 0.01, 0.12, 0.01, 0.02, 0.01, 0.07, 0.28, 0.36, 0.09, 0.0, 0.06, 0.07, 0.09, 0.12, 0.07, 0.0, 0.07], "other_optical_frequencies_cm-1": [], "highest_polar_longitudinal_frequency_cm-1": 925}, "structure": {"cell": {"a": 4.843, "b": 4.854, "c": 6.525, "alpha": 85.09, "beta": 75.59, "gamma": 78.18}, "sites": [["W", "1a", 0, 0, 0], ["W", "1a", 0.113, 0.2393, 0.4952], ["O", "1a", 0.0647, 0.1158, 0.246], ["F", "1a", 0.1458, 0.3239, 0.7977], ["F", "1a", 0.2619, 0.5498, 0.3574], ["F", "1a", 0.3735, 0.8125, 0.9046], ["F", "1a", 0.4723, 0.0183, 0.4853], ["F", "1a", 0.6403, 0.2225, 0.0102], ["F", "1a", 0.7435, 0.4374, 0.5867], ["F", "1a", 0.8294, 0.7021, 0.1372], ["F", "1a", 0.9657, 0.9174, 0.6973]], "relaxed_in": "r²SCAN+U+rVV10 (U = 3 eV on W)", "starting_structure": "a calculated one from the Alexandria database"}, "ground_state": {"method": "r²SCAN+U+rVV10", "program": "dft", "energy_above_hull_meV_per_atom": 36, "magnetic_order": "antiferromagnetic"}, "notes_on_the_results": {"notes": ["Of the 3.61 that the ions add to the mean permittivity, 1.16 comes from the vibration at 169 cm⁻¹ (kinetic energy 86% F and 14% W) and 0.36 from that at 390 cm⁻¹ (96% F). The lowest vibration that adds 0.1 or more is at 101 cm⁻¹ (73% F and 26% W), and adds 0.10. The polar vibrations' mean frequency, weighted by what each adds and taken over inverse squares, is 180 cm⁻¹.", "The lowest optical vibration's kinetic energy is 65% W and 35% F, and the highest one's 92% O.", "For comparison, the crystal was relaxed again and calculated wholly in PBEsol, with a U of 6.2 eV on W, without dispersion forces. Its volume there is 30.3% larger, and its space group is P-1. Its gap on the k-mesh is then 2.54 eV. That gives a mean electronic permittivity of 2.37 and a static one of 5.90, with the lowest vibration at 41 cm⁻¹. That relaxation, and any run in PBEsol with phonons or Berry phases, count in this record's times, but not in its values.", "The remaining notes are on the crystal's structure and ground state.", "The crystal's relaxation began in space group Cm with 11 atoms in the primitive cell, and didn't keep that symmetry.", "A U works against bonds between atoms of Mo or W, and favours moments in their place. In this crystal, atoms of Mo or W have moments, and their polyhedra share edges or faces. Not all such neighbours really bond. But if these do, their moments, their couplings and the gap may be false, and a form with shorter bonds may be more stable. An oxide may also seem much more stable than it is: of 36 with such moments, the U lowered the energy above the hull in 28, and by over 100 meV per atom in 11.", "The gap in r²SCAN+U+rVV10 may be too narrow, but a U on Mo or W can also open a gap in a crystal that is really a metal."]}, "run_times": {"this_property": ["r²SCAN+U+rVV10 finite-difference Γ-point phonons with their ground state (22 atoms, 60 k-points, spin-polarised): 2.5 h on 16 vCPUs (AMD EPYC).", "r²SCAN+U+rVV10 single point with Berry-phase polarisation, 67 runs (22 atoms, 100 k-points, spin-polarised): 23 to 55 s each on 16 vCPUs, summing to 41 min.", "HSE06 single point (22 atoms, 18 k-points, spin-polarised): 6.8 min on 16 vCPUs (AMD EPYC).", "HSE06 DFPT permittivity and Born charges with their ground state (22 atoms, 18 k-points, further k-points of its own for the field's response, spin-polarised): 5.2 min on 32 vCPUs (AMD EPYC).", "PBEsol+U single point, 4 runs (22 atoms, spin-polarised): from 13 s (18 k-points, light settings) to 39 s (36 k-points) on 4 vCPUs (AMD EPYC), summing to 1.7 min.", "PBEsol+U search for the lowest filling of the orbitals, 2 runs (22 atoms, spin-polarised, light settings): 22 s (8 k-points) and 99 s (12 k-points) on 4 vCPUs (AMD EPYC).", "PBEsol+U relaxation, 3 runs (22 atoms, spin-polarised): from 16 s (36 k-points, 2 steps) to 59 s (36 k-points, 18 steps) on 16 vCPUs (AMD EPYC), summing to 1.9 min.", "PBEsol+U single point with band energies, 2 runs (22 atoms, 112 k-points, spin-polarised): 47 s (bands at 111 k-points) and 58 s (bands at 84 k-points) on 16 vCPUs (AMD EPYC).", "PBEsol+U DFPT Γ-point phonons, permittivity and Born charges with their ground state (22 atoms, 45 k-points, further k-points of its own for the field's response, spin-polarised): 6.5 min on 16 vCPUs (AMD EPYC).", "Together these used 58 vCPU-hours."]}}